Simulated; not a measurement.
{"formula": "ZnGa2Te2Se2", "space_group": "C2", "property": "effective masses", "method": {"name": "r²SCAN+rVV10 without spin–orbit coupling or phonons, as the bare bands' conductivity masses, averaged over each edge's carriers at 300 K", "program": "The DFT code and BoltzTraP2 26.3.1", "known_error": "In our tests against HSE06 with spin–orbit coupling, r²SCAN's mean masses were 8% off for the electrons of 12 semiconductors and 13% off for the holes of nine, which were mostly too light."}, "notes": ["A carrier's mass is the harmonic mean over directions.", "The distance to the next band is the least at one k-point, among the states within 0.1 eV of the edge.", "Spin–orbit coupling on its heavy atoms can change the masses markedly.", "Coordinates of k are in the reciprocal axes of the conventional cell.", "The remaining notes are on the crystal's structure and ground state.", "The gap in r²SCAN+rVV10 is typically 20 to 30% too narrow, by our tests.", "With spin–orbit coupling a gap in r²SCAN+rVV10 is usually too narrow, so it needn't be nearer the real one than the gap without."], "structure": {"cell": {"a": 8.067, "b": 11.244, "c": 5.777, "beta": 133.87}, "sites": [["Zn", "2a", 0, 0, 0], ["Ga", "2a", 0, 0.5021, 0], ["Ga", "2b", 0, 0.266, 0.5], ["Te", "4c", 0.2274, 0.6418, 0.4989], ["Se", "4c", 0.2484, 0.375, 0.0052]], "relaxed_in": "r²SCAN+rVV10", "starting_structure": "a calculated one, made by putting other elements into a structure from the Materials Project or the Crystallography Open Database and relaxing it with the learned potential PET-OMat"}, "values": {"electron_mass_mₑ": 0.23, "electron_masses_by_direction_mₑ": {"at 2° from a": 0.18, "along b": 0.23, "at 2° from the normal to the ab plane": 0.31}, "electron_density_of_states_mass_mₑ": 0.22, "effective_density_of_conduction_states_at_300_K_per_cm3": 2.6e+18, "conduction_bottom_at": "zone-boundary point k = (1, 0, −0.5)", "distance_to_the_next_conduction_band_eV": 0.87, "hole_mass_mₑ": 0.35, "hole_masses_by_direction_mₑ": {"along a": 0.14, "along b": 0.76, "normal to the ab plane": 7.0}, "hole_density_of_states_mass_mₑ": 0.84, "effective_density_of_valence_states_at_300_K_per_cm3": 1.9e+19, "valence_top_at": "Γ", "distance_to_the_next_valence_band_eV": 0.26}, "ground_state": {"method": "r²SCAN+rVV10", "program": "dft", "energy_above_hull_meV_per_atom": 20, "magnetic_order": "none"}, "run_times": {"this_property": ["r²SCAN+rVV10 single point with band energies, 2 runs (7 atoms, 48 k-points): 9 s (bands at 1 k-point) and 21 s (bands at 88 k-points) on 4 vCPUs (AMD EPYC).", "r²SCAN+rVV10 single point with band energies, 4 runs (7 atoms, 48 k-points): from 14 s to 21 s (both of those: bands at 320 k-points) on 16 vCPUs (AMD EPYC), summing to 74 s.", "BoltzTraP2, band interpolation and Boltzmann transport (7 atoms, 4 bands, 606 irreducible k-points): 7 s on 4 vCPUs (AMD EPYC).", "Together these used 22 vCPU-minutes."]}}